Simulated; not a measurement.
{"formula": "CaCuMg14O16", "space_group": "Pmmm", "property": "relaxed structure and formation energy", "method": {"name": "r²SCAN+U (U = 3 eV on Cu)", "program": "dft", "known_error": "On oxides, oxysalts and halides of mono- and divalent Cu in our tests, each left out of the fit of its elements' energies, it missed measured formation enthalpies by 0.02 eV per atom on average. Its competing phases and elements may have used any of our builds. Put on one zero, their energies agreed within 0.13 meV per atom in nine of ten, but about one magnetic run in fifty ended in another state."}, "notes": ["A learned potential took the relaxation's first steps, and DFT finished it. No distortion of lower symmetry was looked for, except any that an order of spins or orbitals brings, so the crystal may be unstable against one.", "The hull is built from a list of measured and predicted phases of these elements, in the same method. Most of those were relaxed by a learned potential and then loosely by DFT, which in a few left the potential's cell as it was.", "The energies of the metals with a U, and of O₂, F₂ and Cl₂, each have a shift that is fitted to measured formation enthalpies.", "A label such as Mg1 counts that element's sites, in the structure's order.", "The formation energy is relative to fcc Ca, Cu's fitted energy, hcp Mg and O₂'s fitted energy.", "The relaxed crystal is itself among the listed phases, one from the Materials Project.", "In our tests on ten oxides and oxychlorides of divalent Cu, the gap in r²SCAN with a U missed measured ones by 0.4 eV on average, and was from 1.0 too narrow to 0.4 too wide.", "r²SCAN+U can choose the wrong magnetic order, or give one to a crystal that really has none."], "caution": "Some of these results are doubtful; see the notes after them.", "values": {"formation_energy_eV_per_atom": -2.88, "energy_above_hull_meV_per_atom": 44, "band_gap_eV": 1.83, "density_g_per_cm3": 3.77, "volume_Å3_per_atom": 9.63, "magnetic_order": "antiferromagnetic", "kind_of_order_is_decided_in_this_method": true, "net_moment_μB_per_formula_unit": 0.0, "dimensions_of_bonding": 3, "is_polar": false, "nearest_neighbours_Å": {"Cu–O": 1.95, "Mg–O": 2.04, "Ca–O": 2.14}, "neighbours": {"Ca": "6 O (2 at 2.14 and 4 at 2.25 Å) [CaO₆ octahedron]", "Cu": "6 O (2 at 1.95, 2 at 2.14 and 2 at 2.25 Å) [CuO₆ octahedron, uneven bonds]", "Mg1 and Mg2": "6 O at 2.04 to 2.14 Å [MgO₆ octahedron]", "Mg3, Mg4, Mg5, Mg6 and Mg7": "6 O at 2.04 to 2.20 Å [MgO₆ octahedron, angles 87 to 95°]", "O1": "2 Ca at 2.14 Å and 4 Mg (2 at 2.17 and 2 at 2.20 Å)", "O2, O4, O6 and O9": "6 Mg at 2.09 to 2.15 Å", "O3": "4 Mg (2 at 2.04 and 2 at 2.15 Å) and 2 Cu at 2.14 Å", "O5": "1 Cu at 1.95 Å, 4 Mg (2 at 2.14 and 2 at 2.19 Å) and 1 Ca at 2.25 Å", "O7": "5 Mg (1 at 2.04, 2 at 2.14 and 2 at 2.15 Å) and 1 Ca at 2.25 Å", "O8": "5 Mg (1 at 2.04, 2 at 2.06 and 2 at 2.14 Å) and 1 Cu at 2.25 Å"}, "shortest_distances_of_other_pairs_Å": {"Mg–Mg": 2.94, "Cu–Mg": 2.95, "Ca–Mg": 3.04}, "lowest_mixture_of_other_formulas": [{"formula": "MgO", "space_group": "Fm-3m", "share_of_atoms": 0.875, "formation_energy_eV_per_atom": -3.047, "structure_is_from": "the Materials Project"}, {"formula": "Ca2CuO3", "space_group": "Immm", "share_of_atoms": 0.075, "formation_energy_eV_per_atom": -2.476, "structure_is_from": "the Materials Project"}, {"formula": "CaCu3O4", "space_group": "Pm-3n", "share_of_atoms": 0.05, "formation_energy_eV_per_atom": -1.446, "structure_is_from": "the Materials Project"}], "energy_above_that_mixture_meV_per_atom": 44}, "structure": {"cell": {"a": 4.273, "b": 8.414, "c": 8.571}, "sites": [["Ca", "1a", 0, 0, 0], ["Cu", "1e", 0, 0.5, 0], ["Mg", "1c", 0, 0, 0.5], ["Mg", "1g", 0, 0.5, 0.5], ["Mg", "2o", 0.5, 0.2578, 0], ["Mg", "2p", 0.5, 0.2511, 0.5], ["Mg", "2s", 0.5, 0, 0.2562], ["Mg", "2t", 0.5, 0.5, 0.2512], ["Mg", "4u", 0, 0.2551, 0.2551], ["O", "1b", 0.5, 0, 0], ["O", "1d", 0.5, 0, 0.5], ["O", "1f", 0.5, 0.5, 0], ["O", "1h", 0.5, 0.5, 0.5], ["O", "2m", 0, 0.2679, 0], ["O", "2n", 0, 0.2503, 0.5], ["O", "2q", 0, 0, 0.2626], ["O", "2r", 0, 0.5, 0.2623], ["O", "4v", 0.5, 0.2501, 0.2491]], "relaxed_in": "r²SCAN+U (U = 3 eV on Cu)", "before_relaxation": {"source": "a calculated one from the Materials Project", "space_group": "Pmmm", "cell": {"a": 4.323, "b": 8.509, "c": 8.669}, "sites": [["Ca", "1a", 0, 0, 0], ["Cu", "1e", 0, 0.5, 0], ["Mg", "1c", 0, 0, 0.5], ["Mg", "1g", 0, 0.5, 0.5], ["Mg", "2o", 0.5, 0.2576, 0], ["Mg", "2p", 0.5, 0.2515, 0.5], ["Mg", "2s", 0.5, 0, 0.256], ["Mg", "2t", 0.5, 0.5, 0.2502], ["Mg", "4u", 0, 0.2551, 0.2545], ["O", "1b", 0.5, 0, 0], ["O", "1d", 0.5, 0, 0.5], ["O", "1f", 0.5, 0.5, 0], ["O", "1h", 0.5, 0.5, 0.5], ["O", "2m", 0, 0.2663, 0], ["O", "2n", 0, 0.2509, 0.5], ["O", "2q", 0, 0, 0.2622], ["O", "2r", 0, 0.5, 0.2617], ["O", "4v", 0.5, 0.2504, 0.2491]]}}, "notes_on_the_results": {"notes": ["Through its 6 O, Ca shares edges with 12 Mg, and corners with 2 Ca (Ca–O–Ca 180°), 2 Cu and 2 Mg. Through its 6 O, Cu shares edges with 12 Mg, and corners with 2 Ca, 2 Cu (Cu–O–Cu 180°) and 2 Mg. Through its 6 O, each Mg shares edges with 0 to 2 Ca, 0 to 2 Cu and 8 to 12 Mg, and corners with 0 to 2 Ca, 0 to 2 Cu and 4 to 6 Mg (Mg–O–Mg 174 to 180°).", "Another structure of this formula, one from the Materials Project in space group Pmmm too but with its atoms arranged differently, lies 7 meV per atom above the crystal.", "Occupations of the d shells' natural orbitals, out of 1 for each spin, with U = 3 eV on Cu: Cu, majority 1.00 × 3, 0.99 × 2 and minority 1.00 × 4, 0.34.", "The electrons with a U may settle in several states, and this is the lowest that a search found in this cell.", "Whether the band gap is direct is left open, since the calculated cell, of 64 atoms, is nearly 32 copies of a smaller one, whose bands it folds together."]}, "run_times": {"relaxation_and_ground_state": ["The learned potential PET-MAD, first guess at the structure, which DFT may not use (32 atoms): 19 s on 4 vCPUs (Intel Xeon).", "r²SCAN+U single point, 8 runs: from 11 s (32 atoms, 24 k-points, light settings) to 72 s (64 atoms, 3×3×3 k-mesh, spin-polarised, light settings) on 4 vCPUs, summing to 4.0 min.", "r²SCAN+U single point, 11 runs (spin-polarised): from 15 s (32 atoms, 54 k-points, light settings) to 56 s (64 atoms, 81 k-points) on 16 vCPUs, summing to 4.4 min.", "r²SCAN+U search for the lowest filling of the orbitals (32 atoms, 8 k-points, spin-polarised, light settings): 26 s on 4 vCPUs (Intel Xeon Platinum 8488C).", "r²SCAN+U search for the lowest filling of the orbitals (64 atoms, 9 k-points, spin-polarised, light settings): 17 s on 16 vCPUs (AMD EPYC).", "r²SCAN+U relaxation (32 atoms, 32 k-points, spin-polarised, 5 steps): 29 s on 4 vCPUs (AMD EPYC 9R45).", "r²SCAN+U relaxation (64 atoms, 3×3×3 k-mesh, spin-polarised, 5 steps): 44 s on 16 vCPUs (AMD EPYC).", "r²SCAN+U single point with band energies, 2 runs (64 atoms, 81 k-points, spin-polarised): 68 s (bands at 34 k-points) and 68 s (bands at 11 k-points) on 16 vCPUs (AMD EPYC).", "Together these used 2.4 vCPU-hours."]}}